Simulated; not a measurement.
{"formula": "LaPdCrO6", "space_group": "P-31c", "property": "electric field gradients and quadrupole couplings", "method": {"name": "r²SCAN", "program": "dft", "known_error": "In our tests on 74 crystals, none a known magnet or with a U, 83 quadrupole couplings lay typically 10% from the measured ones, but small ones can be far off, and in four salts with nearly degenerate d orbitals Fe's Mössbauer splittings were mostly 1.6 to 3 times too large."}, "notes": ["The gradients are for atoms at rest. Vzz is the tensor's principal value of largest size. A coupling is the size of eQVzz/h, for the isotope's tabulated quadrupole moment Q (Stone, IAEA, INDC(NDS)-0833, 2021).", "The gradients are those of the magnetic state, whose order, uneven filling of the orbitals or slight distortion can give a site a gradient or an asymmetry that the structure's symmetry forbids. Where it makes a site's atoms differ, the largest is given. An NQR line leaves out the hyperfine field of that order, which would split it.", "The remaining notes are on the crystal's structure and ground state.", "r²SCAN can choose the wrong magnetic order, or give one to a crystal that really has none."], "caution": "The crystal's structure or ground state is in some doubt; see the notes after the results.", "structure": {"cell": {"a": 5.095, "c": 10.239}, "sites": [["La", "2b", 0, 0, 0], ["Pd", "2c", "1/3", "2/3", 0.25], ["Cr", "2d", "2/3", "1/3", 0.25], ["O", "12i", 0.0166, 0.3865, 0.6462]], "relaxed_in": "r²SCAN", "starting_structure": "a calculated one from the Open Quantum Materials Database"}, "values": {"sites": {"La": {"Vzz_1e21_V_per_m2": -5.65, "asymmetry": 0.0, "Vzz_axis": "along c", "isotope": "139La", "quadrupole_coupling_size_MHz": 28.1, "highest_NQR_line_MHz": 6.03}, "Pd": {"Vzz_1e21_V_per_m2": null}, "Cr": {"Vzz_1e21_V_per_m2": -7.84, "asymmetry": 0.0, "isotope": "53Cr", "quadrupole_coupling_size_MHz": 28.4, "highest_NQR_line_MHz": 14.2}, "O": {"Vzz_1e21_V_per_m2": 7.67, "asymmetry": 0.72, "isotope": "17O", "quadrupole_coupling_size_MHz": 4.74, "highest_NQR_line_MHz": 1.31}}}, "ground_state": {"method": "r²SCAN", "program": "dft", "energy_above_hull_meV_per_atom": 135, "magnetic_order": "ferromagnetic", "kind_of_order_is_decided_in_this_method": false}, "notes_on_the_results": {"notes": ["In 10²¹ V/m², Vzz comes out as +0.35 (asymmetry 0.00) at Pd. That isn't given as a value, since it's what is left of large parts that cancel, on which our codes have disagreed.", "The remaining notes are on the crystal's structure and ground state.", "The magnetic order is undecided, since the lowest states are too close to rank with confidence.", "The gap depends on the order: in r²SCAN and on the same k-points, another state, with opposed spins and no net moment, has a gap that is 0.12 eV wider.", "Without a U, the gap in r²SCAN of a compound with moments on an open d shell can be several times too narrow."]}, "run_times": {"this_property": ["r²SCAN single point with electric field gradients (18 atoms, 256 k-points, spin-polarised): 23 s on 16 vCPUs (AMD EPYC)."]}}